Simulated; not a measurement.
{"formula": "ScIn2S4", "space_group": "Imma", "property": "orbital make-up of the electronic states", "method": {"name": "r²SCAN, with Löwdin's projections of the states", "program": "our DFT code", "known_error": "In our tests on 61 crystals, our DFT code and VASP agreed within 0.05 eV on a centre and 1 point on a share nine times in ten, but another choice of orbitals often changes a share by 10 to 60% of itself, and typically moves a centre by 0.1 eV, or by 0.3 for an early metal's d and 0.7 for a metal's p."}, "notes": ["Our DFT code projects the states on free atoms' orbitals, made orthogonal by Löwdin's method, and our own script averages over energy, so counts and shares are approximate.", "A shell's centre is the mean energy of the middle 80% of its filled states, over all its element's atoms, and its marks are the means around their 10% and 90% points. Its count includes its share of the bonds, so a formally empty shell has one too.", "Energies are from the Fermi level, and states are counted down to −17 eV. A shell may have gaps between its marks, so its centre is a mean and needn't be a level. Weight in a distant band can pull a mark far out, and the centre too.", "Densities of states are of both spins, and are converged to about 5%, except beside narrow peaks and in dips. Those at the Fermi level are averaged over about 0.1 eV, so beside a steep edge they take in its tail.", "The rest of the states lies in shells that aren't named, such as most elements' outer s, or in no orbital, as between the atoms. Most metals' empty p shells aren't projected on, so their neighbours' counts and shares take in part of that weight.", "The d shell of Sc is wide enough to take in part of the neighbours' states, so its weight in the filled states and at the Fermi level can be too high.", "These states are calculated without spin–orbit coupling, which would split In 5p."], "structure": {"cell": {"a": 7.654, "b": 7.735, "c": 11.039}, "sites": [["Sc", "4c", 0.25, 0.25, 0.25], ["In", "4a", 0, 0, 0], ["In", "4e", 0, 0.25, 0.625], ["S", "8h", 0, 0.0209, 0.2423], ["S", "8i", 0.2356, 0.25, 0.0147]], "relaxed_in": "r²SCAN", "starting_structure": "a calculated one from the Alexandria database"}, "values": {"filled_shells": {"Sc 3d": {"electrons_per_atom": 1.6, "centre_eV": null, "lower_mark_eV": null, "upper_mark_eV": -0.3}, "In 5s": {"electrons_per_atom": 1.1, "centre_eV": -6.93, "lower_mark_eV": -13.3, "upper_mark_eV": -0.7}, "In 5p": {"electrons_per_atom": 1.4, "centre_eV": null, "lower_mark_eV": null, "upper_mark_eV": -3.7}, "S 3p": {"electrons_per_atom": 4.7, "centre_eV": -4.37, "lower_mark_eV": -6.7, "upper_mark_eV": -3.0}}, "states_at_the_fermi_level_per_eV_per_atom": 0.4, "mean_states_per_eV_per_atom_in_ranges_from_the_fermi_level": {"−1.5 to 0 eV": 0.095, "−0.3 to 0 eV": 0.3, "0 to 0.3 eV": 0.56, "0 to 1.5 eV": 0.56}, "shares_at_the_fermi_level_percent": {"In 5s": 33, "Sc 3d": 32, "S 3p": 19, "In 5p": 7, "the rest": 10}, "states_at_the_fermi_level_per_eV_per_atom_of_its_element": {"Sc 3d": 0.89, "In 5s": 0.46, "In 5p": 0.094, "S 3p": 0.13}}, "ground_state": {"method": "r²SCAN", "program": "our DFT code", "energy_above_hull_meV_per_atom": 83, "magnetic_order": "none"}, "notes_on_the_results": {"notes": ["Part of Sc 3d lies far down, among the s bands, which pull its lower mark down to −10.7 eV, and can pull its centre too, which comes out at −4.12 eV, so neither is given as a value.", "Part of In 5p lies far down, among the s bands, which pull its lower mark down to −14.5 eV, and can pull its centre too, which comes out at −7.61 eV, so neither is given as a value.", "Within 1.5 eV of the Fermi level the density of states, per eV and atom and averaged over about 0.1 eV, is highest (0.80) at +1.25 eV. Unaveraged, it is under 0.002, as in a gap or a very light band, from about −2.53 to −1.28 eV."]}, "run_times": {"this_property": ["Our DFT code, r²SCAN single point with density of states (14 atoms, 7×7×7 k-mesh, 12×12×12 k-mesh for the density of states): 39 s on 16 vCPUs (AMD EPYC)."]}}